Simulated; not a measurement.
{"material": "amorphous Ni₆₇Si₁₉Ir₁₄", "family": "amorphous metals", "design": {"base": "Ni", "second": "Ir", "second_percent": 14, "third": "Si", "third_percent": 19, "fourth": null, "fourth_percent": 0}, "nominal_atomic_percent": {"Ir": 14.0, "Ni": 67.0, "Si": 19.0}, "method": "One cell of this glass, which learned potentials quenched from the melt and DFT then relaxed. One cell's values scatter about the glass's. So fast a quench leaves more disorder than a real glass has, and the composition may really crystallise or unmix. VASP then calculated the cells in r²SCAN at one k-point, without spin. A cell counts as relaxed if no force is over 0.15 eV/Å. For the moduli, our DFT code relaxed the atoms of this cell further, to a tolerance of 0.01 eV/Å, in r²SCAN at one k-point, at VASP's volume and with spin treated as in VASP. No atom moved by more than 0.03 Å. Our DFT code then relaxed the atoms again under each of six strains, at ±1%. A cell gives no moduli if an atom then moves by over 0.15 Å. One k-point is coarse for a metal, so a finer mesh could move the moduli either way. The moduli are Voigt's averages, an upper bound. Neighbours are counted within the mean of their solid-angle shells, and their means are over the atoms. The mean bond length averages each kind of bond's median. The formation energy is from the elements' crystals and molecules, whose runs had their own cutoff and k-meshes, with no correction.", "check_against_measurements": {"summary": "Against measurements on amorphous metals, this method's mean error, and its root-mean-square error in a change, were: density 3% high and 9% (31 cases); Young's modulus 9% low and 17% (58 cases, and 2 with no value). Over amorphous materials of all sorts, they were 1% high and 2% for 50 bond lengths, and 1% high and 13% for 53 coordination numbers. No formation energy or thermal conductivity was compared. Magnetisations were compared almost only for alloys rich in Fe, Co and Ni. The spins start parallel, so a dilute alloy can keep a moment here and really be no ferromagnet, as Co₄₅Y₅₅ did, with 0.12 T. Moduli for which DFT relaxed the atoms under strain, as here, weren't compared with measurements. In those that were, a learned potential proposed how the atoms shift, which relaxes them less fully, and so gives stiffer values. So this record's method is probably further below measured moduli, on average, than that comparison shows.", "properties": {"density": {"bar": "missed, with an error in a change of 9%, against a bar of 5.5% and 80% for predicting no change", "least_change_taken_as_resolved": "10%"}, "Young's modulus": {"bar": "unchecked", "least_change_taken_as_resolved": "22%"}}}, "atoms_in_the_cell": {"Ir": 14, "Ni": 67, "Si": 19}, "density_g_per_cm3": 10.422, "youngs_modulus_gpa": 144.778, "mean_coordination": 12.12, "mean_bond_length_angstrom": 2.51, "formation_energy_ev_per_atom": -0.204, "bulk_modulus_gpa": 225.053, "shear_modulus_gpa": 51.975, "failures": [], "structure_from_the_learned_potential": {"cubic_cell_side_angstrom": 10.442, "positions_angstrom": {"Ir": [[0.165, 8.739, 6.075], [6.66, 9.568, 5.672], [2.557, 5.904, 9.105], [2.68, 1.655, 7.773], [4.132, 10.366, 9.297], [0.15, 10.384, 8.425], [9.242, 8.701, 3.684], [10.244, 5.875, 9.793], [7.605, 3.824, 2.036], [1.326, 3.453, 9.792], [5.784, 5.444, 1.185], [2.136, 6.889, 6.697], [6.241, 0.516, 0.123], [4.767, 3.4, 2.721]], "Ni": [[3.301, 4.205, 4.648], [6.865, 3.278, 7.158], [9.871, 6.171, 4.292], [0.923, 10.273, 4.231], [5.676, 3.008, 0.266], [9.114, 3.804, 0.002], [8.563, 1.272, 7.51], [0.433, 4.306, 5.689], [6.247, 6.987, 5.209], [9.983, 6.362, 6.741], [7.092, 4.641, 9.557], [5.319, 7.277, 2.66], [8.361, 1.473, 1.216], [8.416, 0.04, 9.627], [7.852, 9.247, 1.363], [2.301, 9.48, 7.327], [1.377, 7.554, 0.393], [9.469, 8.345, 9.963], [8.557, 9.078, 7.554], [1.889, 1.035, 10.282], [3.742, 4.525, 0.3], [8.288, 6.727, 8.447], [3.987, 1.26, 1.365], [2.909, 2.036, 3.692], [8.908, 4.347, 7.899], [3.944, 6.573, 4.758], [9.691, 5.304, 1.876], [5.426, 9.899, 2.242], [6.776, 3.135, 4.4], [7.534, 0.39, 3.48], [4.654, 8.962, 4.273], [4.57, 2.406, 6.068], [5.676, 6.581, 9.442], [1.478, 0.957, 2.14], [10.276, 10.318, 0.681], [2.263, 8.434, 4.768], [5.368, 8.576, 0.319], [3.081, 9.425, 0.99], [2.407, 3.091, 1.649], [6.548, 10.323, 8.137], [8.876, 2.829, 5.753], [5.36, 4.664, 5.829], [10.299, 2.773, 1.834], [4.852, 4.258, 8.517], [7.709, 6.432, 3.018], [1.13, 4.288, 3.279], [1.09, 6.716, 2.623], [3.052, 0.356, 5.41], [7.967, 5.196, 5.555], [6.317, 7.887, 7.511], [4.449, 6.271, 7.315], [0.694, 7.812, 8.421], [0.27, 2.18, 4.21], [9.078, 0.319, 5.319], [2.871, 4.301, 7.042], [1.022, 9.031, 2.28], [3.119, 7.903, 2.712], [5.211, 1.024, 4.16], [0.198, 2.642, 7.611], [7.893, 6.6, 0.471], [7.614, 2.32, 9.355], [5.36, 1.936, 8.398], [3.747, 8.015, 8.833], [3.3, 5.49, 2.559], [3.749, 6.931, 0.64], [4.241, 8.443, 6.435], [0.709, 0.849, 6.255]], "Si": [[9.222, 3.979, 3.81], [6.646, 5.559, 7.479], [3.148, 10.216, 3.166], [7.217, 8.473, 9.548], [2.04, 2.611, 5.684], [6.295, 1.712, 2.205], [1.77, 5.982, 4.607], [1.893, 9.328, 9.586], [3.623, 2.483, 9.817], [5.812, 5.268, 3.728], [9.733, 0.576, 2.812], [6.876, 8.607, 3.46], [9.638, 7.585, 1.631], [8.381, 7.62, 5.728], [0.774, 4.851, 7.881], [1.521, 5.152, 1.042], [6.964, 1.438, 5.845], [9.99, 1.819, 9.832], [4.643, 0.17, 6.933]]}}, "structure_relaxed_by_dft": {"cubic_cell_side_angstrom": 10.448, "positions_angstrom": {"Ir": [[0.16, 8.866, 6.167], [6.696, 9.66, 5.767], [2.546, 5.832, 8.979], [2.82, 1.911, 7.693], [4.044, 0.0, 9.3], [0.051, 10.362, 8.432], [9.243, 8.678, 3.758], [10.349, 5.859, 9.773], [7.687, 3.812, 1.887], [1.343, 3.437, 9.797], [5.815, 5.455, 1.179], [2.25, 7.129, 6.708], [6.245, 0.522, 0.156], [4.781, 3.428, 2.582]], "Ni": [[3.428, 4.224, 4.538], [6.878, 3.261, 7.143], [9.884, 6.156, 4.274], [0.954, 10.411, 4.361], [5.698, 2.984, 0.227], [9.209, 3.786, 10.344], [8.179, 1.002, 7.398], [0.272, 4.229, 5.715], [6.291, 7.049, 5.143], [10.202, 6.389, 6.7], [7.091, 4.578, 9.556], [5.399, 7.364, 2.569], [8.404, 1.34, 1.248], [8.376, 10.392, 9.651], [7.807, 9.112, 1.383], [2.313, 9.674, 7.348], [1.338, 7.617, 0.466], [9.461, 8.249, 9.984], [8.532, 9.013, 7.614], [1.879, 1.051, 10.284], [3.776, 4.528, 0.239], [8.361, 6.687, 8.428], [4.009, 1.248, 1.422], [2.924, 2.06, 3.645], [8.863, 4.463, 7.795], [3.939, 6.646, 4.756], [9.802, 5.3, 1.88], [5.406, 9.86, 2.226], [6.783, 3.296, 4.273], [7.542, 0.363, 3.484], [4.672, 9.005, 4.32], [4.671, 2.484, 6.023], [5.645, 6.529, 9.431], [1.444, 0.962, 2.136], [10.326, 10.107, 0.728], [2.2, 8.47, 4.672], [5.283, 8.618, 0.207], [3.016, 9.477, 0.997], [2.412, 3.112, 1.641], [6.361, 10.007, 8.309], [8.813, 2.766, 5.745], [5.402, 4.75, 5.818], [10.255, 2.804, 1.858], [4.752, 4.155, 8.381], [7.706, 6.392, 2.979], [1.162, 4.288, 3.338], [1.198, 6.722, 2.738], [3.074, 0.433, 5.407], [7.981, 5.208, 5.56], [6.416, 7.753, 7.445], [4.469, 6.323, 7.332], [0.736, 7.819, 8.46], [0.215, 2.226, 4.203], [9.143, 0.379, 5.278], [2.76, 4.536, 6.8], [1.055, 9.044, 2.487], [3.206, 7.948, 2.662], [5.193, 1.063, 4.076], [10.052, 2.472, 7.994], [8.023, 6.44, 0.475], [7.752, 2.262, 9.35], [5.527, 1.859, 8.428], [3.601, 8.038, 8.883], [3.355, 5.538, 2.521], [3.705, 6.899, 0.588], [4.318, 8.545, 6.506], [0.682, 1.113, 6.395]], "Si": [[9.146, 4.0, 3.782], [6.649, 5.483, 7.533], [3.148, 10.238, 3.184], [7.224, 8.297, 9.63], [2.058, 2.712, 5.577], [6.355, 1.743, 2.209], [1.744, 5.9, 4.799], [1.825, 9.381, 9.604], [3.643, 2.449, 9.861], [5.687, 5.347, 3.686], [9.763, 0.516, 2.86], [6.888, 8.634, 3.544], [9.697, 7.579, 1.705], [8.454, 7.55, 5.806], [0.715, 4.612, 7.872], [1.584, 5.201, 1.033], [6.888, 1.533, 5.619], [10.085, 1.68, 10.115], [4.669, 0.289, 6.922]]}}, "run_times": ["tight r²SCAN relaxation in our DFT code, 6 runs (100 atoms): 27 to 68 s each on 16 vCPUs (AMD EPYC, Intel Xeon).", "r²SCAN relaxations in our DFT code at a strain of each sign, 30 runs (100 atoms): 45 to 152 s each on 16 vCPUs (AMD EPYC, Intel Xeon)."]}